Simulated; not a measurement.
{"formula": "Fe2TiSn", "space_group": "Fm-3m", "property": "surface energy and work function", "of": {"face": "(1 1 1)", "terminations": ["Fe, with Sn at 0.88 Å beneath it as cut", "Ti, with Fe at 0.88 Å beneath it as cut"]}, "method": {"name": "r²SCAN on a slab", "program": "dft", "known_error": "In our r²SCAN tests on four faces of Fe and Ni, work functions were 0.25 to 1.0 eV too low, and Fe's mean surface energy matched measurement; other magnets' are untested."}, "notes": ["Those differ slightly, which adds to the error of any difference between the runs, and can by itself fail a check.", "The slab was started in the crystal's magnetic order, and no other was tried at the face.", "The surface stress is rough: in our test on one face of a metal, it went from 0.8 to 1.9 N/m with the mesh and the thickness.", "The moments are sizes, for each element's outermost atoms, however deep those lie. Each is within a sphere whose radius is about 0.4 of its atom's shortest bond, so a change in that bond at the face changes the value by that alone.", "The slab's two sides differ, so its energy and stress are their means, and any pair of numbers is in the order of the terminations.", "The slab is bare and stoichiometric. A learned potential (PET-OMat) chose its cut and starting positions, from which r²SCAN relaxed it, with its middle held. A reconstruction may have been missed, and no other thickness was tried.", "The values leave out spin–orbit coupling.", "The remaining notes are on the crystal's structure and ground state.", "r²SCAN puts the magnetic metals Cr, Fe and Co too low in energy beside many of their compounds, so one that has been made can seem unstable, most of all where that element is among its competing phases.", "r²SCAN can give a metal moments that are too large, or that the real one lacks, and can choose the wrong order."], "caution": "The crystal's structure or ground state is in some doubt; see the notes after the results.", "structure": {"cell": {"a": 6.133}, "sites": [["Fe", "8c", 0.25, 0.25, 0.25], ["Ti", "4a", 0, 0, 0], ["Sn", "4b", 0.5, 0.5, 0.5]], "relaxed_in": "r²SCAN", "starting_structure": "a measured one from the Crystallography Open Database", "slab": {"atoms": 24, "thickness_A": 10.6, "surface_cell": {"a": 4.36, "b": 7.47, "gamma": 90.0}}}, "values": {"mean_surface_energy_J_per_m2": 1.93, "work_function_eV": [3.68, 3.49], "mean_tensile_surface_stress_averaged_over_directions_N_per_m": -0.4, "outer_atoms_move_out_from_slab_middle_A": [{"Fe": -0.24}, {"Ti": -0.18}], "moment_within_spheres_of_topmost_atoms_μB": [{"Fe": 2.75}, {"Fe": 2.16}], "their_moment_within_spheres_in_the_crystal_μB": [{"Fe": 2.19}, {"Fe": 2.19}]}, "ground_state": {"method": "r²SCAN", "program": "dft", "energy_above_hull_meV_per_atom": 69, "magnetic_order": "antiferromagnetic"}, "notes_on_the_results": {"notes": ["The cut breaks 24.6 Fe–Ti (2.66 Å), 18.4 Fe–Fe (3.03 to 3.08 Å), 18.4 Ti–Sn (3.03 to 3.08 Å) and 12.3 Fe–Sn (2.66 Å) bonds per nm², for the two new faces together.", "Another cut of this face gives 1.94 J/m².", "The remaining notes are on the crystal's structure and ground state.", "In its magnetic order, a distortion strains the crystal by up to 1.1%, which is averaged out in the structure that is given."]}, "run_times": {"this_property": ["The learned potential PET-OMat, first guess at the structure, which DFT may not use (8 atoms): 10 s on 4 vCPUs (AMD EPYC).", "The learned potential PET-OMat, screening and relaxations of candidate slabs, 4 runs (at most 96 atoms): from 39 s (1 face) to 1.9 min (8 faces) on 16 vCPUs, summing to 4.4 min.", "r²SCAN relaxation in a fixed cell (24 atoms, 54 k-points, spin-polarised, cell with vacuum, 5 steps): 49 s on 16 vCPUs (AMD EPYC).", "r²SCAN relaxation in a fixed cell (48 atoms, 27 k-points, spin-polarised, cell with vacuum, 5 steps): 8 s on one H100 GPU.", "r²SCAN single point, 2 runs (spin-polarised): 62 s (16 atoms, 988 k-points) and 70 s (24 atoms, 117 k-points, cell with vacuum) on 16 vCPUs (AMD EPYC).", "r²SCAN single point (8 atoms, 1,755 k-points, spin-polarised): 50 s on 4 vCPUs (AMD EPYC).", "r²SCAN single point (48 atoms, 52 k-points, spin-polarised, cell with vacuum): 8 s on one H100 GPU.", "r²SCAN relaxation in a fixed cell, 2 runs (45 k-points, spin-polarised, cell with vacuum, 6 steps): 3.4 min (32 atoms) and 3.7 min (24 atoms) on 16 vCPUs (Intel Xeon).", "r²SCAN single point, 5 runs (spin-polarised): from 34 s (8 atoms, 1,859 k-points) to 4.9 min (24 atoms, 104 k-points, cell with vacuum) on 16 vCPUs (Intel Xeon), summing to 13 min.", "r²SCAN relaxation in a fixed cell (16 atoms, 81 k-points, spin-polarised, cell with vacuum, 6 steps): 3.6 min on 16 vCPUs (Intel Xeon).", "r²SCAN single point (16 atoms, 169 k-points, spin-polarised, cell with vacuum): 11 min on 16 vCPUs (Intel Xeon).", "Together these used 11 vCPU-hours and 16 s of an H100.", "These runs were for 5 cuts of its faces together."]}}